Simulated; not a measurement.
{"formula": "Mg3SnSe4", "space_group": "I-42m", "property": "relaxed structure and formation energy", "method": {"name": "r²SCAN+rVV10", "program": "dft"}, "notes": ["A learned potential took the relaxation's first steps, and DFT finished it. No distortion of lower symmetry was looked for, except any that an order of spins or orbitals brings, so the crystal may be unstable against one.", "The values with spin–orbit coupling rest on a further run, with no atom moved. All the others leave it out.", "The hull is built from a list of measured and predicted phases of these elements, in the same method. Most of those were relaxed by a learned potential and then loosely by DFT, which in a few left the potential's cell as it was.", "A label such as Mg1 counts that element's sites, in the structure's order.", "The formation energy is relative to hcp Mg, grey Sn and trigonal Se.", "Our list of phases has no other structure of this formula, so none was compared.", "The gap in r²SCAN+rVV10 is typically 20 to 30% too narrow, by our tests."], "caution": "Some of these results are doubtful; see the notes after them.", "values": {"formation_energy_eV_per_atom": -1.073, "energy_above_hull_meV_per_atom": 151, "cohesive_energy_eV_per_atom": 3.54, "band_gap_eV": 1.23, "gap_is_direct": false, "least_direct_gap_eV": 1.96, "density_g_per_cm3": 3.68, "volume_Å3_per_atom": 28.63, "magnetic_order": "none", "formation_energy_with_spin_orbit_eV_per_atom": -1.07, "band_gap_with_spin_orbit_eV": 1.19, "least_direct_gap_with_spin_orbit_eV": 1.91, "dimensions_of_bonding": 3, "is_polar": false, "nearest_neighbours_Å": {"Mg–Se": 2.56, "Sn–Se": 2.89}, "neighbours": {"Mg1": "4 Se at 2.56 Å [MgSe₄ tetrahedron, angles 101 to 114°]", "Mg2": "4 Se at 2.59 Å [MgSe₄ tetrahedron, angles 107 to 115°]", "Sn": "4 Se at 2.89 Å [SnSe₄ tetrahedron]", "Se": "3 Mg (1 at 2.56 and 2 at 2.59 Å) and 1 Sn at 2.89 Å"}, "lowest_mixture_of_other_formulas": [{"formula": "MgSe", "space_group": "Fm-3m", "share_of_atoms": 0.75, "formation_energy_eV_per_atom": -1.473, "structure_is_from": "the Materials Project"}, {"formula": "SnSe", "space_group": "Pnma", "share_of_atoms": 0.25, "formation_energy_eV_per_atom": -0.478, "structure_is_from": "the Materials Project"}], "energy_above_that_mixture_meV_per_atom": 151}, "structure": {"cell": {"a": 6.158, "c": 12.08}, "sites": [["Mg", "2a", 0, 0, 0], ["Mg", "4d", 0, 0.5, 0.25], ["Sn", "2b", 0, 0, 0.5], ["Se", "8i", 0.2265, 0.2265, 0.1355]], "relaxed_in": "r²SCAN+rVV10", "before_relaxation": {"source": "a calculated one from the Alexandria database", "space_group": "I-42m", "cell": {"a": 6.22, "c": 12.276}, "sites": [["Mg", "2a", 0, 0, 0], ["Mg", "4d", 0, 0.5, 0.25], ["Sn", "2b", 0, 0, 0.5], ["Se", "8i", 0.2273, 0.2273, 0.1351]]}}, "notes_on_the_results": {"notes": ["In a separate calculation of its elastic constants at 0 K, a strain lowered the structure's energy, so it came out mechanically unstable. These values are for it undistorted.", "Through its 4 Se, each Mg shares corners with 8 Mg (Mg–Se–Mg 114 to 115°) and 4 Sn. Through its 4 Se, Sn shares corners with 12 Mg.", "No moments survive from a start with parallel spins.", "The band gap is indirect, from the zone-boundary point k = (0.5, 0, 0.5) to Γ. The least direct gap lies at a point near k = (0.61, 0, 0). Here k is in the reciprocal axes of the conventional cell."], "on_the_method": {"known_error": "On compounds with a large volume per atom in our tests, it missed measured formation enthalpies by 0.06 eV per atom and volumes by 1.7% on average. Its competing phases and elements may have used any of our builds. Put on one zero, their energies agreed within 0.13 meV per atom in nine of ten, but about one magnetic run in fifty ended in another state."}}, "run_times": {"relaxation_and_ground_state": ["The learned potential PET-MAD, first guess at the structure, which DFT may not use (8 atoms): 12 s on 4 vCPUs (AMD EPYC).", "r²SCAN+rVV10 single point, 3 runs (8 atoms): from 7 s (32 k-points) to 13 s (36 k-points, spin-polarised) on 4 vCPUs (AMD EPYC), summing to 32 s.", "r²SCAN+rVV10 relaxation (8 atoms, 36 k-points, 5 steps): 12 s on 4 vCPUs (AMD EPYC).", "r²SCAN+rVV10 single point with band energies, 2 runs (8 atoms, 36 k-points): 14 s (bands at 29 k-points) and 16 s (bands at 50 k-points) on 4 vCPUs (AMD EPYC).", "r²SCAN+rVV10+SOC single point with band energies (8 atoms, 32 k-points, bands at 10 k-points): 9 s on 16 vCPUs (AMD EPYC).", "Together these used 8.1 vCPU-minutes."]}}